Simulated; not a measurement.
{"formula": "ThS", "space_group": "Fm-3m", "property": "an error bar on a formation energy", "method": {"name": "BEEF-vdW's ensemble, starting from the crystal as relaxed in r²SCAN", "program": "VASP 6.6.1", "settings": {"compare": "elements"}, "run_in": "BEEF-vdW", "as_run": ["Energies in BEEF-vdW, by VASP. Each spread is one standard deviation over its ensemble of functionals, with the structures and densities held.", "The crystal was relaxed again in BEEF-vdW, and its volume grew by 0.6%."], "by_quantity": ["formation energy: BEEF-vdW, with its ensemble's spread"], "in_general": "The crystal, its elements and competing phases are relaxed in BEEF-vdW, which has an ensemble of variants (Wellendorff et al., 2012). All variants are GGAs with the same dispersion, so their spread misses shared errors. Of our 124 nonmagnetic compounds, 65% had a measured enthalpy within one spread. BEEF-vdW's formation enthalpies averaged 0.18 eV per atom too shallow for insulators, 0.12 for carbides, nitrides and borides, and about right for intermetallics. VASP gives the energies, their parts, forces and stresses, and ASE makes the ensemble's members from the parts. Our own scripts step the structures to their minima, take differences between phases, and work out the members' spread and shares."}, "notes": ["Energies in BEEF-vdW, by VASP. Each spread is one standard deviation over its ensemble of functionals, with the structures and densities held.", "It wasn't set against any competing phase."], "structure": {"cell": {"a": 5.723}, "sites": [["Th", "4a", 0, 0, 0], ["S", "4b", 0.5, 0.5, 0.5]], "relaxed_in": "r²SCAN", "starting_structure": "a measured one from the Crystallography Open Database"}, "values": {"formation_energy_in_BEEF-vdW_in_eV_per_atom": -1.829, "spread_of_the_formation_energy_over_BEEF-vdW's_ensemble_in_eV_per_atom": 0.165}, "notes_on_the_results": {"notes": ["The crystal was relaxed again in BEEF-vdW, and its volume grew by 0.6%.", "Formation energy: −1.829 eV per atom, with a spread of 0.165, from fcc Th (space group Fm-3m) and orthorhombic S₈ (space group Fddd)."], "on_the_method": {"uncertainty_of_the_calculation": {"formation energy": "0.16 eV per atom"}}}, "run_times": {"this_calculation": ["VASP, BEEF-vdW single point (2 atoms, 5×5×5 k-mesh, light settings): 58 s on 16 vCPUs (AMD EPYC).", "The learned potential PET-OMat, finite-difference Hessian to precondition DFT's relaxation, 2 runs (2 atoms): 14 to 19 s each on 4 vCPUs (Intel Xeon).", "VASP, BEEF-vdW relaxation, 2 runs (2 atoms, 3 steps): 46 s (1,024 k-points) and 63 s (13×13×13 k-mesh) on 16 vCPUs (AMD EPYC).", "VASP, BEEF-vdW single point with its error ensemble, 2 runs: 16 s (1 atom, 15×15×15 k-mesh) and 26 s (2 atoms, 13×13×13 k-mesh) on 16 vCPUs (AMD EPYC).", "VASP, BEEF-vdW single point with its error ensemble (32 atoms, 32 k-points): 2.8 min on 32 vCPUs (AMD EPYC).", "Together these used 2.4 vCPU-hours."]}}